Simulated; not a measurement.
{"formula": "Cu2InGaO4", "space_group": "P-3m1", "property": "electric field gradients and quadrupole couplings", "method": {"name": "r²SCAN", "program": "dft", "known_error": "In our tests on 74 crystals, 83 quadrupole couplings of various elements lay typically 10% from the measured ones, and within 25% four times in five, though small ones can be far off."}, "notes": ["The gradients are for atoms at rest. Vzz is the tensor's principal value of largest size. A coupling is the size of eQVzz/h, for the isotope's tabulated quadrupole moment Q (Stone, IAEA, INDC(NDS)-0833, 2021). A site's number counts its element's sites in the structure's order.", "Spin–orbit coupling is left out, which can move the gradients at and beside In. In our tests it moved some heavy elements' by next to nothing, and Bi's in Bi₂Se₃ by over half.", "The remaining notes are on the crystal's structure and ground state.", "r²SCAN binds monovalent Cu in oxides too weakly against divalent Cu and the metal, by about 0.1 eV for each Cu atom in our test against measurement. So it makes Cu₂O unstable against CuO and Cu, though the real one is stable.", "r²SCAN puts Cu's and Ag's filled d levels too high, so such a compound's gap is typically 0.8 to 1.5 eV too narrow, and can close."], "values": {"sites": {"Cu": {"Vzz_1e21_V_per_m2": -8.28, "asymmetry": 0.0, "Vzz_axis": "along c (towards a neighbouring O)", "isotope": "63Cu", "quadrupole_coupling_size_MHz": 44.0, "highest_NQR_line_MHz": 22.0}, "In": {"Vzz_1e21_V_per_m2": 3.04, "asymmetry": 0.0, "isotope": "115In", "quadrupole_coupling_size_MHz": 56.8, "highest_NQR_line_MHz": 9.47}, "Ga": {"Vzz_1e21_V_per_m2": 4.84, "asymmetry": 0.0, "isotope": "69Ga", "quadrupole_coupling_size_MHz": 20.0, "highest_NQR_line_MHz": 10.0}, "O1": {"Vzz_1e21_V_per_m2": 3.3, "asymmetry": 0.0, "isotope": "17O", "quadrupole_coupling_size_MHz": 2.04, "highest_NQR_line_MHz": 0.612}, "O2": {"Vzz_1e21_V_per_m2": 0.22, "asymmetry": 0.0, "isotope": "17O", "quadrupole_coupling_size_MHz": 0.136, "highest_NQR_line_MHz": 0.041}}}, "structure": {"cell": {"a": 3.132, "c": 11.548}, "sites": [["Cu", "2d", "1/3", "2/3", 0.2584], ["In", "1a", 0, 0, 0], ["Ga", "1b", 0, 0, 0.5], ["O", "2d", "1/3", "2/3", 0.0992], ["O", "2d", "1/3", "2/3", 0.4177]], "relaxed_in": "r²SCAN", "starting_structure": "a calculated one from the Open Quantum Materials Database"}, "ground_state": {"method": "r²SCAN", "program": "dft", "energy_above_hull_meV_per_atom": 66, "magnetic_order": "none"}, "notes_on_the_results": {"notes": ["By Löwdin's projections, Cu's d orbitals hold 9.66 electrons, and dxy + dx²−y² − (dxz + dyz)/2 − dz² is +0.30, with z along the axis of Vzz. These counts move charge from anions to cations, so they compare only between sites with like neighbours, and to about 0.03 electron. A positive imbalance makes Vzz more positive, but uneven p orbitals, which aren't counted, often outweigh it."]}, "run_times": {"this_property": ["r²SCAN single point with electric field gradients (8 atoms, 576 k-points): 11 s on 4 vCPUs (AMD EPYC).", "r²SCAN single point (8 atoms, 576 k-points): 11 s on 4 vCPUs (AMD EPYC).", "Together these used 88 vCPU-seconds."]}}